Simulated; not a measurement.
{"formula": "MgAuAs", "space_group": "F-43m", "property": "orbital make-up of the electronic states", "method": {"name": "r²SCAN, with Löwdin's projections of the states", "program": "our DFT code", "known_error": "In our tests on 61 crystals, our DFT code and VASP agreed within 0.05 eV on a centre and 1 point on a share nine times in ten, but another choice of orbitals often changes a share by 10 to 60% of itself, and typically moves a centre by 0.1 eV, or by 0.3 for an early metal's d and 0.7 for a metal's p."}, "notes": ["Our DFT code projects the states on free atoms' orbitals, made orthogonal by Löwdin's method, and our own script averages over energy, so counts and shares are approximate.", "A shell's centre is the mean energy of the middle 80% of its filled states, over all its element's atoms, and its marks are the means around their 10% and 90% points. Its count includes its share of the bonds, so a formally empty shell has one too.", "Energies are from the Fermi level, and states are counted down to −12 eV, or −17 for As 4s and As 4p. A shell may have gaps between its marks, so its centre is a mean and needn't be a level. Weight in a distant band can pull a mark far out, and the centre too.", "Densities of states are of both spins, and are converged to about 5%, except beside narrow peaks and in dips. Those at the Fermi level are averaged over about 0.1 eV, so beside a steep edge they take in its tail.", "The rest of the states lies in shells that aren't named, such as most elements' outer s, or in no orbital, as between the atoms. Most metals' empty p shells aren't projected on, so their neighbours' counts and shares take in part of that weight.", "These states are calculated without spin–orbit coupling, which would split Au 5d."], "structure": {"cell": {"a": 6.222}, "sites": [["Mg", "4a", 0, 0, 0], ["Au", "4c", 0.25, 0.25, 0.25], ["As", "4b", 0.5, 0.5, 0.5]], "relaxed_in": "r²SCAN", "starting_structure": "a calculated one, made by putting other elements into a structure from the Materials Project or the Crystallography Open Database and relaxing it with the learned potential PET-OMat"}, "values": {"filled_shells": {"Au 5d": {"electrons_per_atom": 9.6, "centre_eV": -5.92, "lower_mark_eV": -6.8, "upper_mark_eV": -4.3}, "As 4s": {"electrons_per_atom": 1.8, "centre_eV": -11.7, "lower_mark_eV": -12.7, "upper_mark_eV": -5.0}, "As 4p": {"electrons_per_atom": 4.3, "centre_eV": -3.97, "lower_mark_eV": -7.2, "upper_mark_eV": -1.3}}, "states_at_the_fermi_level_per_eV_per_atom": 0.11, "mean_states_per_eV_per_atom_in_ranges_from_the_fermi_level": {"−1.5 to 0 eV": 0.17, "−0.3 to 0 eV": 0.084, "0 to 0.3 eV": 0.13, "0 to 1.5 eV": 0.34}, "shares_at_the_fermi_level_percent": {"As 4p": 48, "Au 5d": 9, "As 4s": 7, "the rest": 36}, "states_at_the_fermi_level_per_eV_per_atom_of_its_element": {"Au 5d": 0.029, "As 4s": 0.024, "As 4p": 0.16}}, "ground_state": {"method": "r²SCAN", "program": "our DFT code", "energy_above_hull_meV_per_atom": 43, "magnetic_order": "none"}, "notes_on_the_results": {"notes": ["Within 1.5 eV of the Fermi level the density of states, per eV and atom and averaged over about 0.1 eV, is highest (0.56) at +1.20 eV. Within 1.5 eV of the Fermi level it is lowest (0.077) at −0.25 eV."]}, "run_times": {"this_property": ["Our DFT code, r²SCAN single point with density of states (3 atoms, 10×10×10 k-mesh, 18×18×18 k-mesh for the density of states): 14 s on 4 vCPUs (AMD EPYC)."]}}